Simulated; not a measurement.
{"formula": "HfV2O6", "space_group": "Cm", "property": "band gap", "method": {"name": "HSE06, without phonons or spin–orbit coupling, but for the values that name the coupling", "program": "dft", "known_error": "In our tests on seven magnetic oxides of Ti or V, HSE06's gap was 0.9 to 2.2 eV wider than the measured one."}, "notes": ["Whether the gap is direct is judged in the zone of the magnetic cell, which is twice as large as the crystal's primitive cell and folds its bands.", "Excitations within a partly filled d shell can absorb light far below this gap.", "That is with the moments along c, and is only an estimate, since a magnet's band edges may be other states in the two methods.", "The remaining notes are on the crystal's structure and ground state.", "r²SCAN+U can choose the wrong magnetic order, or give one to a crystal that really has none.", "A U can give moments to a compound with one d electron that really has none, as it does the metal SrVO₃, and VO₂, whose ions really pair."], "values": {"band_gap_eV": 2.77, "gap_type": "indirect", "least_direct_gap_eV": 2.81, "band_gap_with_spin_orbit_eV": 2.76, "sizes_of_the_largest_moments_within_atomic_spheres_μB": {"V": 0.76}}, "structure": {"cell": {"a": 9.669, "b": 3.629, "c": 6.523, "beta": 118.2}, "sites": [["Hf", "2a", 0, 0, 0], ["V", "2a", 0.163, 0, 0.608], ["V", "2a", 0.7994, 0, 0.3558], ["O", "2a", 0.0107, 0, 0.6846], ["O", "2a", 0.2335, 0, 0.3482], ["O", "2a", 0.3464, 0, 0.8814], ["O", "2a", 0.6282, 0, 0.0634], ["O", "2a", 0.7077, 0, 0.5732], ["O", "2a", 0.9496, 0, 0.2752]], "relaxed_in": "r²SCAN+U (U = 1 eV on V)", "starting_structure": "a calculated one from the Alexandria database"}, "ground_state": {"method": "r²SCAN+U", "program": "dft", "energy_above_hull_meV_per_atom": 70, "band_gap_eV": 1.22, "band_gap_with_spin_orbit_eV": 1.21, "magnetic_order": "antiferromagnetic"}, "notes_on_the_results": {"notes": ["The gap with spin–orbit coupling is HSE06's, less the 0.01 eV that the coupling takes from the gap in r²SCAN+U on this structure.", "The remaining notes are on the crystal's structure and ground state.", "Another structure of this formula, one from Alexandria in space group C2/m, lies 13 meV per atom below the crystal."]}, "run_times": {"this_property": ["HSE06 single point with band energies (18 atoms, 36 k-points, bands at 8 k-points, spin-polarised): 86 s on 16 vCPUs (AMD EPYC)."]}}